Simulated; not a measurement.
{"formula": "HfAu", "space_group": "P4/nmm", "property": "relaxed structure and ground state", "method": {"name": "optB88-vdW", "program": "VASP 6.6.1", "in_general": "The crystal is relaxed with density functional theory in VASP, a plane-wave PAW code, using optB88-vdW, a nonlocal van der Waals functional, with spin. DFT starts from a learned potential's guess (PET-MAD or PET-OMat) where that lies near the starting structure, and from the starting structure too where the guess goes far. A few collinear magnetic orders are tried wherever a moment survives, and the relaxation keeps the starting symmetry unless such an order lowers it. All this is at 0 K, for perfectly ordered crystals, without zero-point energy, spin–orbit coupling or a Hubbard U. VASP gives the energies, forces and stresses, and our own optimiser moves the atoms and the cell, with the stress corrected for the finite cutoff."}, "structure": {"origin_choice": 2, "cell": {"a": 3.503, "c": 6.347}, "sites": [["Hf", "2c", 0.25, 0.25, 0.1469], ["Au", "2c", 0.25, 0.25, 0.6304]], "relaxed_in": "optB88-vdW", "starting_structure": "a calculated one from the Materials Project", "before_relaxation": {"space_group": "P4/nmm", "origin_choice": 2, "cell": {"a": 3.484, "c": 6.321}, "sites": [["Hf", "2c", 0.25, 0.25, 0.1484], ["Au", "2c", 0.25, 0.25, 0.6286]]}}, "values": {"volume_Å3_per_atom": 19.47, "density_g_per_cm3": 16.01, "formation_energy_eV_per_atom": -0.572, "band_gap_eV": 0.0, "magnetic_order": "none"}, "notes_on_the_results": {"notes": ["Relaxed HfAu: space group P4/nmm, 4 atoms in the primitive cell, 19.47 Å³ per atom, 16.01 g/cm³", "Neighbours: Hf has 6 Au (4 at 2.85, 1 at 3.07 and 1 at 3.28 Å) and 8 Hf (4 at 3.10 and 4 at 3.50 Å). Au has 6 Hf (4 at 2.85, 1 at 3.07 and 1 at 3.28 Å) and 4 Au at 2.98 Å.", "Formation energy: −0.572 eV per atom, from hcp Hf (space group P6_3/mmc) and fcc Au (space group Fm-3m).", "Magnetism: no moments. No lower state came from starting with parallel spins.", "Band gap (optB88-vdW): none, so it is a metal. The density of states at the Fermi level, averaged over about 0.1 eV, is 0.51 per eV per atom."]}, "run_times": {"this_calculation": ["VASP, optB88-vdW single point, 3 runs (4 atoms, light settings): from 23 s (75 k-points, spin-polarised) to 31 s (294 k-points, spin-polarised) on 16 vCPUs (AMD EPYC), summing to 77 s.", "The learned potential PET-OMat, finite-difference Hessian to precondition DFT's relaxation, 2 runs (4 atoms): 7 s each on 4 vCPUs (Intel Xeon).", "VASP, optB88-vdW relaxation, 2 runs (4 atoms): 79 s (294 k-points, 4 steps) and 3.3 min (1,440 k-points, 3 steps) on 16 vCPUs (AMD EPYC).", "VASP, optB88-vdW single point with band energies (4 atoms, 576 k-points, bands at 160 k-points): 72 s on 16 vCPUs (AMD EPYC).", "Together these used 1.9 vCPU-hours."]}}